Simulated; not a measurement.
{"formula": "WS2", "space_group": "P6_3/mmc", "property": "point defect", "of": {"defect": "Ta on W's site"}, "method": {"name": "r²SCAN+rVV10 supercell at one k-point, searched from several starting structures in PBEsol, corrected for its size, and set against HSE06's band edges", "program": "VASP 6.6.1, with our DFT code for the band edges and the permittivity, and pydefect 0.10.1 for the correction", "known_error": "Twenty-four acceptors' levels were 0.26 eV from measured ones on average, and mostly too deep; formation energies were 0.5 eV off for Schottky and Frenkel pairs, nearly all in halides, and a like calculation of neutral oxygen vacancies was 0.8 eV off."}, "notes": ["Charges from +1 to −1 were calculated, in a supercell of 54 atoms whose images lie 9.5 Å apart. There, at one mean-value k-point, away from Γ, VASP relaxed eight defect structures with PBEsol, and then, with r²SCAN+rVV10, the best at each charge that the defect held. A relaxation stops, often at its first step in the second functional, once it is predicted to gain under 4 meV more in the first or 8 meV in the second, and that gain is counted. One that runs out of steps may have up to 50 meV left. The size correction (after Kumagai and Oba) uses a static permittivity of 5.2 to 13.2 by axis.", "Where Ta has a partly filled d or f shell, its levels are less sure, since r²SCAN misplaces such a shell.", "Only the nearest neighbours are listed, so longer bonds may be left out.", "The remaining notes are on the crystal's structure and ground state.", "A crystal with this formula and space group has been made, but this one began from another, predicted structure, and needn't have the same arrangement of atoms.", "The gap in r²SCAN+rVV10 is typically 20 to 30% too narrow, by our tests."], "caution": "Some of these results are doubtful; see the notes after them.", "structure": {"cell": {"a": 3.173, "c": 12.623}, "sites": [["W", "2b", 0, 0, 0.25], ["S", "4f", "1/3", "2/3", 0.1263]], "relaxed_in": "r²SCAN+rVV10", "starting_structure": "a calculated one from the Open Quantum Materials Database"}, "values": {"host_band_gap_eV": 1.66, "stable_charges": [0, -1], "transition_levels": [{"charges": "0/-1", "above_valence_band_eV": 0.1, "below_conduction_band_eV": 1.56, "kind": "shallow acceptor"}], "formation_energy_with_fermi_level_at_valence_band_top_eV": {"0": 0.2, "-1": 0.3}, "formation_energy_with_fermi_level_in_mid_gap_eV": -0.53, "growth_for_these_energies": {"favours_the_defect": "most", "chemical_potentials_from_elements_at_0_K_eV": {"Ta": -3.16, "W": -2.27}, "in_equilibrium_with": ["solid TaS₂ from the Materials Project"]}}, "ground_state": {"method": "r²SCAN+rVV10", "program": "our DFT code", "energy_above_hull_meV_per_atom": 6, "magnetic_order": "none"}, "notes_on_the_results": {"notes": ["Aligned by the mean electrostatic potential, HSE06's valence-band top lies 0.23 eV below r²SCAN+rVV10's, and its conduction-band bottom 0.19 eV above r²SCAN+rVV10's, whose gap is 1.23 eV with the supercell's settings. These values leave out spin–orbit coupling, which narrows the ground state's gap by 0.06 eV. Unless it is said below, a deep level stays put while those edges move, so its depth changes by that edge's shift.", "The level (0/−1) is shallow: no deeper state of its hole was found by a search that began in PBEsol, and a hydrogen-like model with a calculated band mass of 0.7 free-electron masses binds it by roughly 0.1 eV.", "At a charge of −1, it has 6 S at 2.44 Å, where W had 6 S at 2.41 Å.", "With the Fermi level at the valence-band top, the formation energy is 0.49 eV at a charge of +1. By these runs that charge is never stable, and in a larger cell the defect may not keep it.", "With the Fermi level less than 1.35 eV below the conduction-band bottom its energy is below zero, so it would form until it had pushed the Fermi level back.", "The remaining notes are on the crystal's structure and ground state.", "The crystal lies 6 meV per atom above another structure of this formula, a measured one (COD 9012191) in space group P6_3/mmc too but with its atoms arranged differently."]}, "run_times": {"this_property": ["Our DFT code, r²SCAN single point, 2 runs (6 atoms): 3 s (98 k-points) and 4 s (432 k-points) on 4 vCPUs (AMD EPYC).", "Our DFT code, r²SCAN single point with band energies, 4 runs (6 atoms): from 3 s (98 k-points, bands at 14 k-points) to 6 s (243 k-points, bands at 4 k-points) on 4 vCPUs (AMD EPYC), summing to 19 s.", "Our DFT code, HSE06 single point with band energies (6 atoms, 243 k-points, bands at 4 k-points): 52 s on 16 vCPUs (AMD EPYC).", "Our DFT code, r²SCAN DFPT Γ-point phonons, permittivity and Born charges with their ground state (6 atoms, 243 k-points, further k-points of its own for the field's response): 17 s on 16 vCPUs (AMD EPYC).", "pydefect, finite-size charge corrections, 8 runs: 2 to 3 s each on 4 vCPUs, summing to 22 s.", "Its runs, timed or not, include those on the perfect crystal, and any on an element, but not those behind its hull of competing phases."]}}